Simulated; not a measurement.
{"formula": "Nd10S19", "space_group": "P4_2/n", "property": "point defect", "of": {"defect": "As on S's site", "site": ["S", "8g", 0.0779, 0.612, 0.7501]}, "method": {"name": "r²SCAN supercell at one k-point, searched from several starting structures in PBEsol, corrected for its size, and set against HSE06's band edges", "program": "VASP 6.6.1, with our DFT code for the band edges and the permittivity, and pydefect 0.10.1 for the correction", "known_error": "Twenty-four acceptors' levels were 0.26 eV from measured ones on average, and mostly too deep; formation energies were 0.5 eV off for Schottky and Frenkel pairs, nearly all in halides, and a like calculation of neutral oxygen vacancies was 0.8 eV off."}, "notes": ["Aligned by the mean electrostatic potential, HSE06's valence-band top lies 0.39 eV below r²SCAN's, and its conduction-band bottom 0.06 eV above r²SCAN's, whose gap is 0.75 eV with the supercell's settings. The 4f electrons of Nd are held in the core, so any band edge, level or trapping that they would bring is left out. Unless it is said below, a deep level stays put while those edges move, so its depth changes by that edge's shift.", "Only the nearest neighbours are listed, so longer bonds may be left out.", "The remaining notes are on the crystal's structure and ground state.", "Nd is calculated as trivalent, with its 4f electrons held in the core, so their moment and levels are left out. Its PAW file is pslibrary's, regenerated with an added f projector that was set by agreement with VASP."], "caution": "Some of these results are doubtful; see the notes after them.", "structure": {"origin_choice": 2, "cell": {"a": 8.967, "c": 16.221}, "sites": [["Nd", "4e", 0.75, 0.25, 0.1142], ["Nd", "8g", 0.0408, 0.1517, 0.3774], ["Nd", "8g", 0.0557, 0.1455, 0.8973], ["S", "2a", 0.25, 0.25, 0.25], ["S", "4e", 0.75, 0.25, 0.4342], ["S", "8g", 0.0298, 0.6978, 0.2509], ["S", "8g", 0.049, 0.1517, 0.0737], ["S", "8g", 0.0532, 0.1482, 0.5619], ["S", "8g", 0.0779, 0.612, 0.7501]], "relaxed_in": "r²SCAN", "starting_structure": "a calculated one from the Materials Project"}, "values": {"host_band_gap_eV": 1.19, "stable_charges": [1, -1], "further_charges_may_be_stable": true, "transition_levels": [{"charges": "+1/-1", "above_valence_band_eV": 0.5, "below_conduction_band_eV": 0.69}], "formation_energy_with_fermi_level_at_valence_band_top_eV": {"+1": 0.39, "-1": 1.39}, "formation_energy_with_fermi_level_in_mid_gap_eV": 0.8, "growth_for_these_energies": {"favours_the_defect": "most", "chemical_potentials_from_elements_at_0_K_eV": {"As": -0.09, "S": -0.25}, "in_equilibrium_with": ["solid Nd₂S₃ from the Materials Project", "solid As₄S₄ from the Materials Project"]}}, "ground_state": {"method": "r²SCAN", "program": "our DFT code", "energy_above_hull_meV_per_atom": 0, "magnetic_order_without_4f_moments": "none"}, "notes_on_the_results": {"notes": ["Charges from +1 to −1 were calculated, in a supercell of 116 atoms whose images lie 12.7 Å apart. There, at one mean-value k-point, away from Γ, VASP relaxed eleven defect structures with PBEsol, and then, with r²SCAN, the best at each charge that the defect held. A relaxation stops, often at its first step in the second functional, once it is predicted to gain under 4 meV more in the first or 8 meV in the second, and that gain is counted. One that runs out of steps may have up to 50 meV left. The size correction (after Kumagai and Oba) uses a static permittivity of 15.8 to 18.9 by axis. Of three sites it is on the one that is lowest at a charge of −1, by 1.55 and 2.03 eV in PBEsol. Its other charges were started only there, and on another site its levels may differ. Of the six sites that S has, only three were calculated.", "The level (+1/−1) is where those two charges cross, but the charge 0 may be stable between them, since the search for a trapped hole found only one that has at most a quarter of its orbital on any one atom, and whose depth this method can't give. The charge of +1 may not be stable at all, since the state at a charge of 0 may lie lower.", "At a charge of −1, it has 2 S at 2.30 Å, where S had 1 S at 2.14 Å. At a charge of +1, it has 2 S at 2.22 to 2.64 Å, where S had 1 S at 2.14 Å, and lies 0.4 Å off the site.", "These further numbers aren't settled. A state at a charge of 0 isn't counted, since a carrier might trap itself more deeply. If it is counted, then by r²SCAN's own states, at +1, 0 and −1, the metastable (0/−1) lies 0.07 eV above the valence-band top. A carrier in a wide orbital is counted from its band edge there, and moves with it from r²SCAN to HSE06. The energy of a hole in a wide orbital depends on the cell. At its one k-point, the perfect crystal's highest filled level lies 0.04 eV below the valence-band top. At a charge of 0 the search for a trapped hole found one that is bound by 0.31 eV, but only 14% of it lies on its leading atom. The distortion that traps the hole costs 0.24 eV, so that its light would peak at 0.64 eV.", "The remaining notes are on the crystal's structure and ground state.", "At its size, the gap in r²SCAN is typically 20 to 40% too narrow, by our tests, and can be under half the real one."]}, "run_times": {"this_property": ["Our DFT code, r²SCAN single point (58 atoms, 8 k-points): 35 s on 4 vCPUs (AMD EPYC).", "Our DFT code, HSE06 single point (58 atoms, 4 k-points): 3.5 min on 32 vCPUs (AMD EPYC).", "Our DFT code, r²SCAN single point with band energies (58 atoms, 18 k-points, bands at 4 k-points): 19 s on 16 vCPUs (AMD EPYC).", "Our DFT code, r²SCAN DFPT Γ-point phonons, permittivity and Born charges with their ground state (58 atoms, 36 k-points, 144-point k-mesh for the field's response in a reduced basis): 18 min on one H100 GPU.", "pydefect, finite-size charge corrections, 19 runs: 2 to 5 s each on 4 vCPUs (AMD EPYC), summing to 56 s.", "Its runs, timed or not, include those on the perfect crystal, and any on an element, but not those behind its hull of competing phases."]}}